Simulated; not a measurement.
{"material": "amorphous SiO₂/largely crystalline HfO₂ with an oxide layer of 50% Lu and 50% Nb, at 3.6×10¹⁴ cations/cm²", "family": "thinner and thicker dipole layers between amorphous silica and largely crystalline hafnia", "design": {"dopant": "Lu", "codopant": "Nb", "share": 50, "cations": 4}, "added_cations_1e14_per_cm2": {"Lu": 1.81, "Nb": 1.81}, "method": "Learned potentials made this structure. NEP89 quenched the two films, and PET-MAD relaxed them, and then, with every mass set to 25 u, melted the middle of the stack at 5000 K, held it at 3200 K for 4.5 ps, cooled it to 1400 K in 9 ps and then to 100 K, and relaxed it. r²SCAN at 500 eV (PAW, Γ point, dipole correction) then relaxed it for up to 12 steps, towards 0.12 eV/Å. Atoms tagged 0 stayed where the potentials put them, and those tagged 2 moved as one body. The undoped stacks' and crystalline oxides' values were calculated beforehand in the DFT code, with the same PAW files. A threshold shift is the vacuum step of a blank, which is the same stack with a layer of HfO₂, less this stack's. The blank's layer has as many cations as this one. What HSE06 adds to the blank is taken from a blank with eight. No cell was tested for whether bonds still join the silica to the hafnia.", "check_against_measurements": "At this dose the method failed its check. With La, Al and Y, mean shifts from the blank were 0.165 V off, where predicting no shift gives 0.166, though the three came out in the measured order. From the stack with no layer, which wasn't the check's zero, they were 0.05 V off. The measured values were interpolated or scaled from other doses, and the other elements and quantities are unchecked at this one. No measured shift was compared for Lu. No measured shift was compared for Nb.", "limits": "There is no silicon channel, gate metal or fixed charge, and the layer was put at the interface by hand. The potentials have no explicit long-range electrostatics. PET-MAD's energies favour large dipoles more than r²SCAN's do, so it probably exaggerates differences between layers. The slab's free faces can set its gap. The melt's height is fixed by an assumed volume for each oxide, which the added thickness mostly repeats.", "note": "This is one small glass. Its step scatters from glass to glass by 0.6 to 1.2 V, depending on the layer, so only the mean of many is a prediction. A state's shares are as the DFT code divides it among the atoms, and another division would give other shares.", "zero_of_the_shifts": "The blank only adds HfO₂ to HfO₂, which should shift nothing, yet its vacuum step lies 0.21 ± 0.05 V from that of the stack with no layer, for an unknown cause. So the zero of these shifts is unsure by about that much, and those from the blank were mostly more negative than the measured ones. This layer's mean shift is negative from the blank and positive from the stack with no layer, so the calculation doesn't show which way it moves a threshold.", "threshold_shift_of_all_cells_V": {"mean": -0.045, "standard_error": 0.076, "cells": 127, "mean_from_the_stack_with_no_layer": 0.175}, "r2SCAN": {"vacuum_step_hafnia_less_silica_eV": -1.378, "slab_gap_eV": 3.718, "highest_filled_state_shares": {"O": 0.9, "Si": 0.01, "Hf": 0.03, "Nb": 0.0, "Lu": 0.06}, "lowest_empty_state_shares": {"O": 0.32, "Si": 0.0, "Hf": 0.13, "Nb": 0.54, "Lu": 0.01}, "threshold_shift_V": -0.069, "largest_force_left_eV_per_angstrom": 0.11, "dopants": {"Lu": {"effective_coordination_number": 4.51, "oxygen_bond_angstrom": 2.152, "share_of_its_oxygens_on_Si": 0.4, "share_of_its_oxygens_on_Hf": 0.4}, "Nb": {"effective_coordination_number": 4.28, "oxygen_bond_angstrom": 1.894, "share_of_its_oxygens_on_Si": 0.0, "share_of_its_oxygens_on_Hf": 0.62}}, "Si_O_Si_bridges": 45, "oxygens_on_one_Si": 6, "O_O_bonds": 0}, "structure_from_the_learned_potentials": {"cell_angstrom": [10.5, 10.5, 28.0], "elements": "O Si O O O O Si O O O Si O O Si O O Si Si Si O O Si O O O Si Si O Si O O O Si O O Si Si O O Si O Si O Si O O O O Si Si O O Si O O Si O O Si O O O O O O O Si O O O Si O O O Hf O O O O O Hf O O Hf O O Hf O O O Hf O O O Hf O O O Hf O Hf O O O O O O O O O O O Hf O O Hf Hf Hf O O Hf O O Hf Hf Hf Hf Hf Hf Hf O O O Hf Hf Hf O O O O O O Hf O Nb O Lu O O O Nb O O O O Lu", "tags": "010010001011001101110100101100110100100110001000000100100001011101101111112212221112112212212112212111222112122222112122222121222111111121111212111111111111", "positions_angstrom": [[7.891, 5.193, 6.367], [9.343, 1.819, 10.417], [6.822, 0.282, 8.097], [1.609, 0.13, 8.048], [1.741, 2.075, 10.258], [0.536, 1.276, 5.926], [8.693, 3.921, 7.031], [8.406, 7.182, 8.068], [3.606, 8.926, 11.951], [0.491, 7.145, 7.961], [8.765, 4.673, 10.143], [7.819, 1.768, 9.905], [2.058, 3.404, 5.417], [9.74, 7.282, 9.007], [9.575, 6.109, 10.172], [7.123, 8.877, 9.883], [4.563, 2.6, 8.306], [2.289, 8.064, 11.565], [1.271, 6.568, 14.172], [7.257, 4.792, 10.777], [5.439, 8.671, 7.8], [9.983, 9.428, 11.166], [3.94, 5.146, 5.279], [1.858, 6.798, 5.688], [2.516, 4.796, 9.57], [4.308, 0.776, 5.977], [5.949, 5.731, 11.209], [1.008, 9.101, 11.575], [6.03, 9.64, 8.951], [7.02, 7.79, 5.894], [6.175, 9.537, 12.228], [4.469, 0.957, 12.327], [7.302, 1.797, 8.363], [9.87, 8.752, 9.682], [4.41, 7.724, 5.533], [0.564, 7.515, 6.364], [7.213, 8.57, 11.476], [9.622, 7.086, 5.737], [4.414, 2.258, 5.228], [2.729, 3.409, 10.433], [9.721, 0.554, 11.375], [1.221, 1.483, 8.85], [6.127, 2.892, 8.404], [3.434, 6.524, 6.014], [4.136, 3.956, 15.033], [3.928, 3.719, 7.351], [5.436, 10.142, 5.62], [4.317, 1.161, 7.569], [8.194, 6.815, 6.488], [3.628, 3.622, 5.762], [8.135, 2.38, 7.079], [1.918, 6.976, 12.701], [0.884, 2.815, 6.346], [3.536, 6.479, 7.624], [10.119, 1.455, 9.045], [1.424, 10.497, 6.426], [8.848, 4.271, 8.592], [2.868, 0.084, 5.689], [5.616, 8.594, 6.184], [9.48, 3.4, 10.974], [0.703, 9.109, 6.107], [6.723, 7.059, 11.724], [2.826, 3.714, 11.973], [4.899, 10.159, 9.991], [10.112, 3.799, 6.258], [4.083, 2.738, 9.816], [3.387, 6.152, 9.269], [1.507, 2.741, 7.863], [4.896, 5.961, 9.971], [8.744, 8.764, 12.005], [4.737, 10.073, 11.639], [2.618, 7.345, 10.116], [3.143, 0.72, 19.162], [4.894, 0.228, 16.841], [10.137, 0.605, 21.242], [8.39, 9.989, 20.955], [6.7, 0.977, 19.091], [6.638, 9.667, 22.767], [8.388, 7.266, 20.763], [8.385, 2.016, 20.756], [8.349, 7.421, 18.552], [4.789, 5.715, 16.968], [3.043, 2.974, 17.888], [4.886, 8.52, 22.344], [1.278, 0.76, 16.766], [1.303, 5.676, 17.279], [1.386, 8.521, 22.348], [1.386, 4.743, 20.958], [6.612, 5.991, 19.078], [4.886, 9.99, 20.952], [8.386, 3.267, 22.342], [2.325, 1.674, 14.104], [8.387, 4.741, 20.956], [10.161, 0.134, 14.983], [0.509, 9.286, 16.359], [3.138, 1.974, 22.711], [3.141, 7.226, 22.72], [6.702, 5.232, 14.933], [6.637, 5.854, 21.246], [8.166, 3.884, 18.365], [6.874, 4.618, 16.907], [10.139, 0.749, 19.139], [4.884, 4.742, 20.956], [6.633, 7.226, 22.715], [6.636, 1.975, 22.709], [3.153, 6.307, 19.117], [5.779, 3.065, 17.376], [4.883, 7.267, 20.76], [0.024, 3.15, 18.478], [4.884, 2.016, 20.756], [10.133, 1.973, 22.714], [1.386, 9.991, 20.955], [3.136, 0.605, 21.24], [1.383, 7.269, 20.765], [1.096, 3.485, 16.004], [5.007, 6.938, 18.55], [8.388, 8.519, 22.346], [1.377, 7.133, 18.641], [3.135, 9.667, 22.768], [1.383, 2.018, 20.758], [4.885, 3.267, 22.341], [10.138, 9.666, 22.771], [10.134, 7.224, 22.724], [9.962, 4.678, 17.382], [10.136, 5.857, 21.249], [8.514, 1.955, 18.658], [1.385, 3.269, 22.344], [6.638, 0.604, 21.24], [3.135, 5.857, 21.248], [4.87, 1.584, 18.308], [9.738, 8.569, 17.735], [2.636, 5.946, 14.917], [0.836, 7.932, 15.0], [4.86, 5.873, 14.479], [5.894, 9.261, 16.05], [2.893, 4.478, 16.527], [6.636, 4.415, 22.769], [6.405, 8.296, 17.801], [7.287, 2.396, 14.094], [8.723, 3.976, 15.976], [8.372, 6.194, 17.093], [10.136, 4.414, 22.772], [1.466, 1.719, 18.58], [3.134, 4.415, 22.771], [8.307, 1.127, 14.898], [8.349, 1.372, 16.716], [8.725, 4.322, 13.985], [10.028, 6.174, 19.097], [10.474, 5.587, 14.06], [5.056, 7.817, 15.046], [0.861, 1.825, 15.086], [5.188, 5.205, 12.561], [9.835, 2.411, 14.075], [7.315, 10.008, 14.928], [1.975, 8.623, 17.589], [4.012, 2.699, 13.253]]}, "structure_after_r2SCAN": {"cell_angstrom": [10.5, 10.5, 28.0], "elements": "O Si O O O O Si O O O Si O O Si O O Si Si Si O O Si O O O Si Si O Si O O O Si O O Si Si O O Si O Si O Si O O O O Si Si O O Si O O Si O O Si O O O O O O O Si O O O Si O O O Hf O O O O O Hf O O Hf O O Hf O O O Hf O O O Hf O O O Hf O Hf O O O O O O O O O O O Hf O O Hf Hf Hf O O Hf O O Hf Hf Hf Hf Hf Hf Hf O O O Hf Hf Hf O O O O O O Hf O Nb O Lu O O O Nb O O O O Lu", "tags": "010010001011001101110100101100110100100110001000000100100001011101101111112212221112112212212112212111222112122222112122222121222111111121111212111111111111", "positions_angstrom": [[7.891, 5.193, 6.367], [9.336, 1.794, 10.447], [6.822, 0.282, 8.097], [1.609, 0.13, 8.048], [1.743, 2.098, 10.246], [0.536, 1.276, 5.926], [8.693, 3.921, 7.031], [8.406, 7.182, 8.068], [3.523, 9.246, 11.914], [0.491, 7.145, 7.961], [8.818, 4.679, 10.12], [7.823, 1.791, 9.908], [2.058, 3.404, 5.417], [9.74, 7.282, 9.007], [9.64, 6.102, 10.169], [7.086, 8.832, 9.889], [4.563, 2.6, 8.306], [2.389, 8.165, 11.492], [1.822, 6.453, 14.022], [7.305, 4.834, 10.652], [5.439, 8.671, 7.8], [9.959, 9.369, 11.164], [3.94, 5.146, 5.279], [1.858, 6.798, 5.688], [2.482, 4.875, 9.582], [4.308, 0.776, 5.977], [5.986, 5.689, 11.112], [0.966, 8.993, 11.581], [6.03, 9.64, 8.951], [7.02, 7.79, 5.894], [6.143, 9.503, 12.226], [4.851, 1.185, 12.072], [7.302, 1.797, 8.363], [9.839, 8.761, 9.657], [4.41, 7.724, 5.533], [0.564, 7.515, 6.364], [7.171, 8.53, 11.481], [9.622, 7.086, 5.737], [4.414, 2.258, 5.228], [2.692, 3.463, 10.42], [9.681, 0.502, 11.396], [1.221, 1.483, 8.85], [6.127, 2.892, 8.404], [3.434, 6.524, 6.014], [4.708, 3.866, 14.88], [3.928, 3.719, 7.351], [5.436, 10.142, 5.62], [4.317, 1.161, 7.569], [8.194, 6.815, 6.488], [3.628, 3.622, 5.762], [8.135, 2.38, 7.079], [2.296, 6.948, 12.529], [0.884, 2.815, 6.346], [3.536, 6.479, 7.624], [10.122, 1.443, 9.079], [1.424, 10.497, 6.426], [8.848, 4.271, 8.592], [2.868, 0.084, 5.689], [5.616, 8.594, 6.184], [9.498, 3.402, 10.999], [0.703, 9.109, 6.107], [6.639, 7.029, 11.76], [2.773, 3.748, 11.962], [4.896, 10.186, 9.935], [10.112, 3.799, 6.258], [4.062, 2.817, 9.804], [3.398, 6.199, 9.253], [1.507, 2.741, 7.863], [4.912, 5.951, 9.919], [8.719, 8.676, 11.973], [4.801, 10.204, 11.577], [2.746, 7.5, 10.025], [3.779, 0.574, 18.836], [5.535, 0.165, 16.555], [10.782, 0.452, 20.899], [9.035, 9.836, 20.612], [7.35, 0.844, 18.766], [7.283, 9.514, 22.424], [9.033, 7.112, 20.42], [9.03, 1.862, 20.413], [9.001, 7.262, 18.236], [5.45, 5.642, 16.64], [3.69, 2.901, 17.715], [5.532, 8.366, 22.002], [1.954, 0.65, 16.495], [1.896, 5.59, 16.963], [2.031, 8.368, 22.005], [2.031, 4.589, 20.615], [7.232, 5.884, 18.735], [5.531, 9.836, 20.61], [9.031, 3.113, 21.999], [2.971, 1.554, 13.898], [9.032, 4.587, 20.613], [10.818, 0.005, 14.722], [1.196, 9.202, 16.157], [3.783, 1.821, 22.369], [3.786, 7.072, 22.377], [7.287, 5.106, 14.593], [7.282, 5.701, 20.904], [8.798, 3.768, 18.041], [7.513, 4.492, 16.592], [10.787, 0.598, 18.798], [5.53, 4.588, 20.614], [7.278, 7.073, 22.372], [7.281, 1.821, 22.367], [3.788, 6.154, 18.753], [6.387, 2.987, 17.116], [5.528, 7.113, 20.417], [0.624, 3.013, 18.174], [5.53, 1.862, 20.413], [10.778, 1.82, 22.372], [2.031, 9.837, 20.612], [3.781, 0.452, 20.898], [2.028, 7.115, 20.423], [1.751, 3.356, 15.79], [5.639, 6.866, 18.226], [9.033, 8.365, 22.003], [1.976, 7.034, 18.308], [3.78, 9.514, 22.425], [2.028, 1.864, 20.415], [5.53, 3.113, 21.999], [10.783, 9.512, 22.428], [10.779, 7.07, 22.381], [10.584, 4.537, 17.036], [10.781, 5.703, 20.907], [9.173, 1.835, 18.323], [2.03, 3.115, 22.001], [7.284, 0.45, 20.897], [3.78, 5.703, 20.906], [5.516, 1.492, 18.042], [10.528, 8.358, 17.556], [3.233, 5.868, 14.677], [1.393, 7.806, 14.845], [5.424, 5.824, 14.363], [6.536, 9.209, 15.783], [3.502, 4.382, 16.363], [7.281, 4.261, 22.427], [7.078, 8.208, 17.506], [7.99, 2.236, 13.736], [9.313, 3.812, 15.663], [9.021, 6.076, 16.749], [10.781, 4.26, 22.429], [2.116, 1.622, 18.278], [3.78, 4.261, 22.429], [8.981, 0.97, 14.568], [8.995, 1.237, 16.394], [9.331, 4.168, 13.667], [10.647, 5.992, 18.78], [11.056, 5.443, 13.966], [5.624, 7.768, 14.87], [1.498, 1.714, 14.826], [5.336, 4.992, 12.426], [10.511, 2.292, 13.777], [7.965, 9.867, 14.623], [2.712, 8.494, 17.281], [4.382, 2.941, 12.957]]}, "run_times": ["melt and quench of 2 cells with the learned potential PET-MAD, 64 runs (156 atoms): 2,317 to 8,830 s each on 4 vCPUs (AMD EPYC, Intel Xeon).", "r²SCAN relaxation, 128 runs (156 atoms): 82 to 700 s each on 16 vCPUs (AMD EPYC, Intel Xeon).", "HSE06 single point, 4 runs (156 atoms): 394 to 645 s each on 16 vCPUs (AMD EPYC, Intel Xeon)."]}